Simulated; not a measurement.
{"formula": "La3Ni2Cu9", "space_group": "Immm", "property": "plasma frequency and Fermi velocity", "method": {"name": "r²SCAN", "program": "The DFT code and BoltzTraP2 26.3.1", "known_error": "In our tests on 28 metals, its plasma frequencies missed the measured ones by 13% in the median and were mostly too high, most of all in the magnets Fe and FeSn, at 1.7 and 2.6 times the measured."}, "notes": ["BoltzTraP2 interpolated the bands from 1106 irreducible k-points. The sums over the Fermi surface are at 300 K, without spin–orbit coupling. The plasma frequency is Drude's, unscreened. All electrons are taken to have one mean free path λ, which isn't calculated. Correlations that make electrons heavier are left out."], "structure": {"cell": {"a": 4.159, "b": 9.108, "c": 12.188}, "sites": [["La", "2a", 0, 0, 0], ["La", "4i", 0, 0, 0.3079], ["Ni", "4h", 0, 0.1927, 0.5], ["Cu", "2d", 0.5, 0, 0.5], ["Cu", "8l", 0, 0.2782, 0.1118], ["Cu", "8l", 0, 0.345, 0.3271]], "relaxed_in": "r²SCAN", "starting_structure": "a calculated one from the Alexandria database"}, "values": {"plasma_frequency_eV": 3.38, "rms_fermi_velocity_1e5_m_per_s": 4.2, "resistivity_times_mean_free_path_1e-16_ohm_m2": 19.6, "lowest_plasma_frequency_eV": 2.51, "highest_plasma_frequency_eV": 4.38, "resistivity_times_mean_free_path_along_best_axis_1e-16_ohm_m2": 12.7, "resistivity_times_mean_free_path_along_worst_axis_1e-16_ohm_m2": 32.7}, "ground_state": {"method": "r²SCAN", "program": "dft", "energy_above_hull_meV_per_atom": 48, "magnetic_order": "none"}, "notes_on_the_results": {"notes": ["The plasma frequency is 4.38 eV along a, 2.96 along c and 2.51 along b, with a root mean square of 3.38. On their own k-mesh, these sums have 0.41 states per eV and atom at the Fermi level.", "The resistivity times λ is 12.7 × 10⁻¹⁶ Ω m² along a, 22.8 along c and 32.7 along b, with a harmonic mean of 19.6."]}, "run_times": {"this_property": ["r²SCAN single point with band energies, 8 runs (14 atoms, 288 k-points): from 14 s (bands at 64 k-points) to 54 s (bands at 553 k-points) on 16 vCPUs (AMD EPYC), summing to 4.9 min.", "BoltzTraP2, band interpolation and Boltzmann transport, 4 runs (14 atoms, 7 bands): from 3 s (64 irreducible k-points) to 8 s (1,106 irreducible k-points) on 4 vCPUs (AMD EPYC), summing to 17 s.", "Together these used 79 vCPU-minutes."]}}